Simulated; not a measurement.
{"formula": "PtIrO4", "space_group": "P2/m", "property": "altermagnetism and spin splitting", "method": {"name": "r²SCAN", "program": "dft", "known_error": "Its classing of a given order agreed with a second analysis for all 137 antiferromagnets in our tests, so it is as sure as the calculated order and structure."}, "notes": ["These values belong to the calculated collinear order, which may well not be the real one, and another order would have others.", "The values leave out spin–orbit coupling.", "The remaining notes are on the crystal's structure and ground state.", "Without a U, r²SCAN can turn an insulating oxide or halide with moments into a metal.", "The magnetic orders were compared without spin–orbit coupling, which is strong on Ir, and can change which is lowest.", "r²SCAN can give a metal moments that are too large, or that the real one lacks, and can choose the wrong order."], "values": {"is_altermagnet": false, "largest_spin_moment_within_a_sphere_μB": 0.36}, "structure": {"cell": {"a": 4.439, "b": 3.166, "c": 4.579, "beta": 90.16}, "sites": [["Pt", "1a", 0, 0, 0], ["Ir", "1h", 0.5, 0.5, 0.5], ["O", "2m", 0.2865, 0, 0.6658], ["O", "2n", 0.2254, 0.5, 0.1645]], "relaxed_in": "r²SCAN", "starting_structure": "a calculated one from the Open Quantum Materials Database"}, "ground_state": {"method": "r²SCAN", "program": "dft", "energy_above_hull_meV_per_atom": 24, "magnetic_order": "antiferromagnetic"}, "notes_on_the_results": {"notes": ["In the calculated order, spins are parallel out to 3.17 Å, and opposed in all of the Ir–Ir pairs at 4.44 Å and in none at 4.58 Å. The real crystal's pattern can be another.", "It isn't an altermagnet, since a translation takes one spin's atoms to the other's, which makes the two spins' bands the same at every k-point. None of the orders that were searched is one.", "The remaining notes are on the crystal's structure and ground state.", "Spin–orbit coupling takes the ground state's density of states at the Fermi level from 0.25 to 0.17 per eV per atom."]}}